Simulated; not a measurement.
{"formula": "Ga2AsP", "space_group": "P-4m2", "property": "spin–orbit splittings at the band edges", "method": {"name": "r²SCAN with spin–orbit coupling", "program": "dft", "known_error": "In our tests on 11 semiconductors with no atom heavier than tellurium, r²SCAN's split-off energies were typically 5% under the measured ones (in Carrier and Wei, arXiv:cond-mat/0403409), while its gaps are usually too narrow, and its spin splittings have had only one test against measurement (Sakano et al., arXiv:1205.3005)."}, "notes": ["The bands, and so the gap, were made self-consistent with spin–orbit coupling, with no atom moved.", "The remaining notes are on the crystal's structure and ground state.", "The gap in r²SCAN is typically 20 to 30% too narrow, by our tests."], "values": {"r²SCAN_gap_without_the_coupling_eV": 1.55, "r²SCAN_gap_with_the_coupling_eV": 1.47, "valence_top_at": "Γ", "conduction_bottom_at": "M", "valence_split_off_energy_eV": 0.21, "valence_spin_splitting_meV": 0, "valence_spin_splitting_coefficient_α_eV_Å": "under 0.05", "conduction_spin_splitting_meV": 0, "conduction_spin_splitting_coefficient_α_eV_Å": "under 0.05"}, "measured": ["Measured on GaP0.5As0.5 (alloy, F-43m): band gap 2.05 eV.", "Measured on Ga2AsP (alloy, F-43m): band gap 2.0 eV (300 K)."], "structure": {"cell": {"a": 3.929, "c": 5.559}, "sites": [["Ga", "2g", 0, 0.5, 0.2585], ["As", "1a", 0, 0, 0], ["P", "1c", 0.5, 0.5, 0.5]], "relaxed_in": "r²SCAN", "starting_structure": "an ordered model of a disordered alloy, made by putting other elements into a structure from the Materials Project or the Crystallography Open Database and relaxing it with the learned potential PET-OMat"}, "ground_state": {"method": "r²SCAN", "program": "dft", "energy_above_hull_meV_per_atom": 8, "magnetic_order": "none"}, "notes_on_the_results": {"notes": ["Without the coupling, the valence edge at Γ has three levels within 37 meV. With it, the second pair of levels there lies 30 meV lower than the first, and the third 232 meV lower. That fits one threefold level which the crystal field has split, with a split-off energy of 215 meV, though the levels' orbitals weren't examined.", "Without the coupling, the conduction edge isn't a threefold level that lies clear of the other bands, so it gets no split-off energy.", "Spins at the valence edge: the band's two branches lie within 1 meV of each other. Near Γ they have no splitting that is linear in k, or one with a coefficient under 0.05 eV Å.", "Spins at the conduction edge: the band's two branches lie within 1 meV of each other. Near M they have no splitting that is linear in k, or one with a coefficient under 0.05 eV Å."]}, "run_times": {"this_property": ["r²SCAN+SOC single point with band energies (4 atoms, 96 k-points, with a search for the band edges over many further k-points): 17 s on 4 vCPUs (AMD EPYC)."]}}